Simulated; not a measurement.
{"formula": "Sr2Au4Zn3Al", "space_group": "P-4m2", "property": "Bader charges", "method": {"name": "r²SCAN, with Bader's analysis of the density", "program": "our DFT code", "known_error": "In our tests on over 100 crystals, our DFT code's and VASP's mean charges of an element differed by 0.01 e in the median, and by about 0.3 e at most, in perchlorates, where our DFT code's match a calculation with all the electrons."}, "notes": ["Sites are numbered by element in the order of the structure's list, and are given only where an element's atoms differ by 0.05 e or more.", "A Bader charge is not an oxidation state: in a salt it's usually smaller, and in an alloy it also counts how the atoms share the space.", "Our own script averages the atoms' charges, and gives any maximum of the density on a bond between two like atoms of a non-metal or metalloid to those atoms.", "Electrons between the atoms, as in an electride, count as an atom's unless the density has a maximum there.", "The values leave out spin–orbit coupling."], "values": {"mean_charges_e": {"Sr": 1.45, "Au": -1.31, "Zn": 0.29, "Al": 1.46}, "charges_of_unlike_sites_e": {"Au1": -0.83, "Au2": -0.84, "Au3": -1.79}, "mean_basin_volumes_Å3": {"Sr": 19.1, "Au": 29.2, "Zn": 15.6, "Al": 11.0}}, "structure": {"cell": {"a": 4.567, "c": 10.204}, "sites": [["Sr", "2g", 0, 0.5, 0.2432], ["Au", "1a", 0, 0, 0], ["Au", "1b", 0.5, 0.5, 0], ["Au", "2g", 0, 0.5, 0.6239], ["Zn", "1c", 0.5, 0.5, 0.5], ["Zn", "2g", 0, 0.5, 0.8753], ["Al", "1d", 0, 0, 0.5]], "relaxed_in": "r²SCAN", "starting_structure": "a calculated one from the Alexandria database"}, "ground_state": {"method": "r²SCAN", "program": "our DFT code", "energy_above_hull_meV_per_atom": 12, "magnetic_order": "none"}, "run_times": {"this_property": ["Our DFT code, r²SCAN single point with Bader charges (10 atoms, 432 k-points): 40 s on 4 vCPUs (AMD EPYC)."]}}